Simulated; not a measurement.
{"formula": "Mg2RuH4", "space_group": "Cmcm", "property": "relaxed structure and formation energy", "method": {"name": "r²SCAN", "program": "dft", "known_error": "On compounds other than oxides and halides in our tests, it missed measured formation enthalpies by 0.06 eV per atom and volumes by 1.6% on average. Its competing phases and elements may have used any of our builds. Put on one zero, their energies agreed within 0.13 meV per atom in nine of ten, but about one magnetic run in fifty ended in another state."}, "notes": ["A learned potential took the relaxation's first steps, and DFT finished it. No distortion of lower symmetry was looked for, except any that an order of spins or orbitals brings, so the crystal may be unstable against one.", "The hull is built from a list of measured and predicted phases of these elements, in the same method. Most of those were relaxed by a learned potential and then loosely by DFT, which in a few left the potential's cell as it was.", "In our tests the cohesive energies of 22 transition metals missed by 0.4 eV per atom on average, and a compound carries its elements' errors in proportion.", "The formation energy leaves out zero-point energy, which matters with so much hydrogen.", "A label such as H1 counts that element's sites, in the structure's order.", "The formation energy is relative to hcp Mg, hcp Ru and H₂ molecules.", "Our list of phases has no other structure of this formula, so none was compared.", "The gap in r²SCAN is typically 20 to 30% too narrow, by our tests."], "values": {"formation_energy_eV_per_atom": -0.397, "energy_above_hull_meV_per_atom": 0, "cohesive_energy_eV_per_atom": 3.12, "band_gap_eV": 1.15, "gap_is_direct": false, "least_direct_gap_eV": 2.2, "density_g_per_cm3": 3.66, "volume_Å3_per_atom": 9.97, "magnetic_order": "none", "dimensions_of_bonding": 3, "is_polar": false, "nearest_neighbours_Å": {"Ru–H": 1.66, "Mg–H": 2.09}, "neighbours": {"Mg": "8 H at 2.09 to 2.42 Å", "Ru": "4 H (2 at 1.66 and 2 at 1.68 Å) [RuH₄, with angles of 85, 94 and 169°]", "H1": "1 Ru at 1.66 Å and 4 Mg (2 at 2.25 and 2 at 2.41 Å)", "H2": "1 Ru at 1.68 Å and 4 Mg (1 at 2.09, 1 at 2.13 and 2 at 2.42 Å)"}, "shortest_distances_of_other_pairs_Å": {"Mg–Ru": 2.71, "Mg–Mg": 2.92, "Ru–Ru": 3.26}, "lowest_mixture_of_other_formulas": [{"formula": "Mg2RuH6", "space_group": "Fm-3m", "share_of_atoms": 0.857, "formation_energy_eV_per_atom": -0.403, "structure_is_from": "the Materials Project"}, {"formula": "Mg3Ru2", "space_group": "P4_132", "share_of_atoms": 0.119, "formation_energy_eV_per_atom": -0.138, "structure_is_from": "the Materials Project"}, {"formula": "Mg", "share_of_atoms": 0.024}], "energy_above_that_mixture_meV_per_atom": -35}, "measured": ["Measured at an unlisted temperature: a = 6.971 Å, b = 8.370 Å and c = 4.800 Å (Bonhomme et al., Journal of Alloys and Compounds 178, 161, 1992; COD 1539834). That crystal had deuterium in place of hydrogen. The relaxed volume is 0.3% smaller. In the measured cell, the relaxed fractional coordinates put every atom within 0.05 Å of its measured place.", "Measured: volume 10.00 Å³/atom (diffraction)."], "structure": {"cell": {"a": 6.973, "b": 8.359, "c": 4.79}, "sites": [["Mg", "8g", 0.2095, 0.1413, 0.25], ["Ru", "4c", 0, 0.8677, 0.25], ["H", "8f", 0, 0.2785, 0.5155], ["H", "8g", 0.2405, 0.8875, 0.25]], "relaxed_in": "r²SCAN", "before_relaxation": {"source": "a measured one, of the deuterated compound, from the Crystallography Open Database", "space_group": "Cmcm", "cell": {"a": 6.971, "b": 8.37, "c": 4.8}, "sites": [["Mg", "8g", 0.21, 0.141, 0.25], ["Ru", "4c", 0, 0.865, 0.25], ["H", "8f", 0, 0.277, 0.515], ["H", "8g", 0.234, 0.8881, 0.25]]}}, "notes_on_the_results": {"notes": ["Through its 8 H, Mg shares faces with 2 Mg and 1 Ru, edges with 4 Mg and 2 Ru, and corners with 8 Mg and 1 Ru. Through its 4 H, Ru shares faces with 2 Mg, edges with 4 Mg, and corners with 2 Mg.", "The relaxed crystal is itself among the listed phases, one from the Materials Project, and the Materials Project or the COD lists a sample in its space group.", "No moments survive from a start with parallel spins.", "The band gap is indirect, from the zone-boundary point k = (0, 1, 0) to a point near k = (0, 1, 0.42). The least direct gap lies at a point near k = (0, 0.98, 0.28). Here k is in the reciprocal axes of the conventional cell."]}, "run_times": {"relaxation_and_ground_state": ["r²SCAN single point, 2 runs (14 atoms): 8 s (72 k-points, spin-polarised) and 10 s (288 k-points) on 4 vCPUs (AMD EPYC).", "r²SCAN relaxation (14 atoms, 72 k-points, 7 steps): 14 s on 4 vCPUs (AMD EPYC).", "r²SCAN single point with band energies, 3 runs (14 atoms, 72 k-points): from 5 s (bands at 15 k-points) to 8 s (bands at 27 k-points) on 4 vCPUs (AMD EPYC), summing to 21 s.", "Together these used 3.5 vCPU-minutes."]}}